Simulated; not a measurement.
{"formula": "KLiU2S5", "space_group": "I4/mcm", "property": "electric field gradients and quadrupole couplings", "method": {"name": "r²SCAN", "program": "dft", "known_error": "In our tests on 74 crystals, none a known magnet or with a U, 83 quadrupole couplings lay typically 10% from the measured ones, but small ones can be far off, and in four salts with nearly degenerate d orbitals Fe's Mössbauer splittings were mostly 1.6 to 3 times too large."}, "notes": ["The gradients are for atoms at rest. Vzz is the tensor's principal value of largest size. A coupling is the size of eQVzz/h, for the isotope's tabulated quadrupole moment Q (Stone, IAEA, INDC(NDS)-0833, 2021). A site's number counts its element's sites in the structure's order.", "Spin–orbit coupling is left out, which can move the gradients at and beside U. In our tests it moved some heavy elements' by next to nothing, and Bi's in Bi₂Se₃ by over half.", "The remaining notes are on the crystal's structure and ground state.", "A partly filled 5f shell has several states in r²SCAN, and a calculation can end in one that is up to 0.1 eV per atom above the lowest, with another gap and another ranking of the magnetic orders.", "The ground state's moments on uranium are the spins alone, without the orbital moments that spin–orbit coupling brings. The real moments on uranium, and their order, may be quite different, or they may vanish.", "r²SCAN puts the filled 5f levels of uranium too high and the empty ones too low, so the real gap may be much wider than r²SCAN's.", "With spin–orbit coupling a gap in r²SCAN is usually too narrow, so it needn't be nearer the real one than the gap without.", "r²SCAN can choose the wrong magnetic order, or give one to a crystal that really has none."], "caution": "The crystal's structure or ground state is in some doubt; see the notes after the results.", "structure": {"cell": {"a": 7.666, "c": 13.924}, "sites": [["K", "4a", 0, 0, 0.25], ["Li", "4b", 0, 0.5, 0.25], ["U", "8h", 0.1638, 0.6638, 0], ["S", "4c", 0, 0, 0], ["S", "16l", 0.1444, 0.6444, 0.3775]], "relaxed_in": "r²SCAN", "starting_structure": "a calculated one from the Alexandria database"}, "values": {"sites": {"K": {"Vzz_1e21_V_per_m2": -0.65, "asymmetry": 0.0, "isotope": "39K", "quadrupole_coupling_size_MHz": 0.941, "highest_NQR_line_MHz": 0.47}, "Li": {"Vzz_1e21_V_per_m2": -0.075, "asymmetry": 0.0, "Vzz_axis": "along c", "isotope": "7Li", "quadrupole_coupling_size_MHz": 0.072, "highest_NQR_line_MHz": 0.036}, "U": {"Vzz_1e21_V_per_m2": null}, "S1": {"Vzz_1e21_V_per_m2": -4.58, "asymmetry": 0.0, "isotope": "33S", "quadrupole_coupling_size_MHz": 7.68, "highest_NQR_line_MHz": 3.84}, "S2": {"Vzz_1e21_V_per_m2": 2.87, "asymmetry": 0.56, "isotope": "33S", "quadrupole_coupling_size_MHz": 4.81, "highest_NQR_line_MHz": 2.53}}}, "ground_state": {"method": "r²SCAN", "program": "dft", "energy_above_hull_meV_per_atom": 6, "magnetic_order": "antiferromagnetic"}, "notes_on_the_results": {"notes": ["In 10²¹ V/m², Vzz comes out as +13.0 (asymmetry 0.27) at U. That isn't given as a value, since the f shell may be partly filled, and this calculation can't be relied on for which of its orbitals are filled.", "The gradients are those of the magnetic state, whose order, uneven filling of the orbitals or slight distortion can give a site a gradient or an asymmetry that the structure's symmetry forbids. Where it makes a site's atoms differ, the largest is given. Vzz runs from −4.58 to −4.29 at S1. An NQR line leaves out the hyperfine field of that order, which would split it.", "The remaining notes are on the crystal's structure and ground state.", "The ground state's band edges weren't searched for again with spin–orbit coupling, so its gap with that may be too wide."]}, "run_times": {"this_property": ["r²SCAN single point with electric field gradients (36 atoms, 63 k-points, spin-polarised): 3.2 min on 16 vCPUs (Intel Xeon)."]}}